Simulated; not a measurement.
{"formula": "OsB2", "space_group": "P6_3/mmc", "property": "relaxed structure and formation energy", "method": {"name": "r²SCAN", "program": "our DFT code", "known_error": "On alloys and other crystals with few anions or none in our tests, it missed measured formation enthalpies by 0.05 eV per atom and volumes by 1.5% on average. Its competing phases and elements may have used one too. Put on one zero, their energies agreed within 0.13 meV per atom in nine of ten, but about one magnetic run in fifty ended in another state."}, "notes": ["A learned potential took the relaxation's first steps, and DFT finished it. No distortion of lower symmetry was looked for, except any that an order of spins or orbitals brings, so the crystal may be unstable against one.", "The values with spin–orbit coupling rest on a further run, with no atom moved. All the others leave it out. In our tests on six compounds, our DFT code and VASP differed by 0.01 eV per atom on average in the coupling's effect on the formation energy.", "The hull is built from a list of measured and predicted phases of these elements, in the same method. Most of those were relaxed by a learned potential and then loosely by DFT, which in a few left the potential's cell as it was.", "In our tests the cohesive energies of 22 transition metals missed by 0.4 eV per atom on average, and a compound carries its elements' errors in proportion.", "The states at the Fermi level are averaged over about 0.1 eV.", "The formation energy is relative to hcp Os and α-rhombohedral B."], "values": {"formation_energy_eV_per_atom": -0.219, "energy_above_hull_meV_per_atom": 13, "cohesive_energy_eV_per_atom": 7.05, "band_gap_eV": 0.0, "states_at_fermi_level_per_eV_per_atom": 0.31, "unenhanced_sommerfeld_coefficient_mJ_per_K2_per_mol_of_atoms": 0.74, "density_g_per_cm3": 12.98, "volume_Å3_per_atom": 9.04, "magnetic_order": "none", "formation_energy_with_spin_orbit_eV_per_atom": -0.205, "band_gap_with_spin_orbit_eV": 0.0, "states_at_fermi_level_with_spin_orbit_per_eV_per_atom": 0.28, "dimensions_of_bonding": 3, "is_polar": false, "nearest_neighbours_Å": {"B–B": 1.86, "Os–B": 2.21}, "neighbours": {"Os": "8 B (2 at 2.21 and 6 at 2.22 Å) and 6 Os at 2.93 Å", "B": "3 B at 1.86 Å and 4 Os (1 at 2.21 and 3 at 2.22 Å)"}, "lowest_mixture_of_other_formulas": [{"formula": "Os2B3", "space_group": "P6_3/mmc", "share_of_atoms": 0.833, "formation_energy_eV_per_atom": -0.274, "structure_is_from": "the Materials Project"}, {"formula": "B", "share_of_atoms": 0.167}], "energy_above_that_mixture_meV_per_atom": 9}, "measured": ["Measured on OsB2 (Pmmn): Sommerfeld coefficient 0.65 mJ/(K² mol of atoms) (below 10 K, by heat capacity, on a single crystal).", "Measured on OsB2 (Pmmn): band gap 0 eV (a metal, no gap).", "Measured on OsB2 (orthorhombic, Pmmn): density 12.83 g/cm³ (theoretical density).", "Measured on OsB2 (Pmmn): density 12.828 g/cm³ (X-ray).", "Measured on OsB2 (orthorhombic, Pmmn): density 12.83 g/cm³ (theoretical density from lattice).", "Measured on B2Os (Pmmn): volume 9.14 Å³/atom (diffraction).", "Measured on B2Os (Pmmn): volume 9.18 Å³/atom (diffraction)."], "structure": {"cell": {"a": 2.931, "c": 7.29}, "sites": [["Os", "2c", "1/3", "2/3", 0.25], ["B", "4f", "1/3", "2/3", 0.5531]], "relaxed_in": "r²SCAN", "before_relaxation": {"source": "a calculated one from the Materials Cloud three-dimensional crystals database, as copied in the data set Massive Atomic Diversity", "space_group": "P6_3/mmc", "cell": {"a": 2.918, "c": 7.284}, "sites": [["Os", "2c", "1/3", "2/3", 0.25], ["B", "4f", "1/3", "2/3", 0.5529]]}}, "notes_on_the_results": {"notes": ["The crystal lies 13 meV per atom above another structure of this formula, a measured one (COD 1510804) in space group Pmmn. That structure has a formation energy of −0.232 eV per atom and 9.1 Å³ per atom, and is listed with 6 atoms in its primitive cell. On its own mesh of k-points, that structure's gap is zero in r²SCAN.", "The relaxed crystal is itself among the listed phases, one built by analogy with a form of ReB₂.", "No lower state came from starting with parallel spins."]}, "run_times": {"relaxation_and_ground_state": ["Our DFT code, r²SCAN single point, 5 runs (6 atoms): from 6 s (256 k-points, spin-polarised) to 10 s (720 k-points, spin-polarised, light settings) on 4 vCPUs (AMD EPYC), summing to 36 s.", "Our DFT code, r²SCAN relaxation, 2 runs (6 atoms): 9 s (845 k-points, 5 steps) and 11 s (2,023 k-points, 6 steps) on 4 vCPUs (AMD EPYC).", "Our DFT code, r²SCAN single point with band energies (6 atoms, 1,014 k-points, bands at 278 k-points): 11 s on 4 vCPUs (AMD EPYC).", "Our DFT code, r²SCAN single point with density of states (6 atoms, 400 k-points, 3,200-point k-mesh for the density of states): 8 s on 4 vCPUs (AMD EPYC).", "Our DFT code, r²SCAN+SOC single point with density of states (6 atoms, 400 k-points, 3,200-point k-mesh for the density of states): 7 s on 16 vCPUs (AMD EPYC).", "Together these used 6.9 vCPU-minutes."]}}